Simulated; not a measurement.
{"material": "amorphous SiO₂/largely crystalline HfO₂ with an oxide layer of 50% Ge and 50% Nb", "family": "dipole layers between amorphous silica and largely crystalline hafnia", "design": {"dopant": "Nb", "codopant": "Ge", "share": 50}, "added_cations_1e14_per_cm2": {"Ge": 3.63, "Nb": 3.63}, "method": "Learned potentials made this structure. NEP89 quenched the two films, and PET-MAD relaxed them, and then, with every mass set to 25 u, melted the middle of the stack at 5000 K, held it at 3200 K for 4.5 ps, cooled it to 1400 K in 9 ps and then to 100 K, and relaxed it. r²SCAN at 500 eV (PAW, Γ point, dipole correction) then relaxed it for up to 12 steps, towards 0.12 eV/Å. Atoms tagged 0 stayed where the potentials put them, and those tagged 2 moved as one body. The undoped stacks' and crystalline oxides' values were calculated beforehand in the DFT code, with the same PAW files. A threshold shift is the vacuum step of a blank, which is the same stack with a layer of HfO₂, less this stack's.", "check_against_measurements": "This method missed its check: for six elements, differences between mean shifts were 0.32 V off, where 0.25 was allowed and predicting no change gives 0.44. That supports a large change's direction, and not its size. The other quantities are unchecked. No measured shift was compared for Ge. No measured shift was compared for Nb.", "limits": "There is no silicon channel, gate metal or fixed charge, and the layer was put at the interface by hand. The potentials have no explicit long-range electrostatics. PET-MAD's energies favour large dipoles more than r²SCAN's do, so it probably exaggerates differences between layers. The slab's free faces can set its gap. The melt's height is fixed by an assumed volume for each oxide, which the added thickness mostly repeats.", "note": "This is one small glass. Its step scatters from glass to glass by 0.6 to 1.2 V, depending on the layer, so only the mean of many is a prediction. A state's shares are as the DFT code divides it among the atoms, and another division would give other shares.", "zero_of_the_shifts": "The blank only adds HfO₂ to HfO₂, which should shift nothing, yet its vacuum step lies 0.26 ± 0.05 V from that of the stack with no layer, for an unknown cause. So the zero of these shifts is unsure by about that much, and those from the blank were mostly more negative than the measured ones. This layer's mean shift is negative from the blank and positive from the stack with no layer, so the calculation doesn't show which way it moves a threshold.", "threshold_shift_of_all_cells_V": {"mean": -0.135, "standard_error": 0.064, "cells": 125, "mean_from_the_stack_with_no_layer": 0.124}, "r2SCAN": {"vacuum_step_hafnia_less_silica_eV": -1.648, "slab_gap_eV": 3.548, "highest_filled_state_shares": {"O": 0.96, "Si": 0.01, "Hf": 0.02, "Nb": 0.01, "Ge": 0.01}, "lowest_empty_state_shares": {"O": 0.33, "Si": 0.0, "Hf": 0.06, "Nb": 0.6, "Ge": 0.01}, "threshold_shift_V": -0.279, "largest_force_left_eV_per_angstrom": 0.095, "dopants": {"Ge": {"effective_coordination_number": 4.15, "oxygen_bond_angstrom": 1.776, "share_of_its_oxygens_on_Si": 0.2, "share_of_its_oxygens_on_Hf": 0.53}, "Nb": {"effective_coordination_number": 4.83, "oxygen_bond_angstrom": 1.933, "share_of_its_oxygens_on_Si": 0.05, "share_of_its_oxygens_on_Hf": 0.7}}, "Si_O_Si_bridges": 45, "oxygens_on_one_Si": 6, "O_O_bonds": 0}, "structure_from_the_learned_potentials": {"cell_angstrom": [10.5, 10.5, 29.0], "elements": "O O O O Si O O Si Si Si O O Si O O O O Si Si O O O O O Si Si O Si O O O O O Si Si Si O Si Si Si Si O O O O O O Si O O O O O O O O O O Si Si Si O O Si O O Si O O O Si O O O O O Hf O O Hf O O O O Hf O O O O O O O Hf O Hf O Hf O O Hf O O Hf Hf Hf Hf O Hf Hf O O Hf O O Hf O O O O O O Hf Hf O Hf O O O O O Hf Hf Hf O O Hf O Hf O O Hf O O O O O O Nb O O Ge O O Nb O Ge O Ge O O Nb O O O O O Nb O O Ge", "tags": "10110100000110001001000101100101011111111000110110010101111011101001000121111222212212211111221112221112111221121212212121112112121222221221122211111111111111111111111111", "positions_angstrom": [[2.516, 6.811, 9.99], [8.428, 9.501, 7.235], [1.208, 2.716, 9.436], [0.425, 5.203, 10.224], [6.46, 1.243, 5.758], [7.01, 6.339, 11.43], [7.334, 5.438, 5.476], [0.918, 10.482, 6.273], [5.293, 10.36, 8.003], [8.407, 6.592, 5.934], [3.147, 2.494, 5.842], [8.317, 4.855, 13.3], [7.165, 7.955, 11.128], [2.041, 4.934, 5.812], [6.105, 4.55, 7.725], [6.341, 0.931, 7.351], [5.078, 10.363, 9.568], [0.314, 2.493, 8.085], [7.405, 8.448, 7.93], [0.62, 0.79, 20.046], [0.814, 1.424, 6.995], [8.409, 8.034, 5.103], [5.873, 8.886, 7.542], [4.771, 5.391, 9.86], [0.693, 5.272, 6.68], [5.096, 10.258, 11.173], [1.198, 0.512, 12.344], [3.574, 0.929, 5.887], [9.287, 2.164, 8.478], [5.233, 2.786, 9.587], [3.861, 0.274, 7.362], [1.67, 9.862, 10.006], [2.281, 0.068, 5.375], [0.461, 9.351, 9.053], [2.764, 7.517, 13.264], [0.17, 1.778, 12.299], [5.68, 4.792, 13.245], [1.017, 6.522, 9.456], [8.969, 1.181, 9.74], [6.976, 4.947, 12.307], [2.055, 9.852, 11.577], [7.872, 6.982, 7.426], [10.147, 10.115, 5.324], [5.003, 0.852, 5.089], [5.842, 8.866, 11.542], [0.096, 7.844, 9.537], [0.218, 3.897, 7.344], [6.341, 2.282, 10.682], [6.938, 0.01, 14.502], [9.927, 5.966, 5.908], [1.153, 6.205, 7.907], [1.839, 6.728, 14.341], [7.592, 0.254, 5.098], [3.639, 6.527, 12.269], [3.555, 4.084, 7.852], [7.39, 1.318, 9.892], [3.716, 8.567, 14.105], [7.014, 3.601, 11.343], [1.289, 3.868, 10.609], [6.264, 4.364, 6.094], [3.501, 5.804, 10.804], [9.673, 10.271, 9.39], [0.819, 3.206, 11.992], [4.898, 4.13, 8.766], [9.516, 1.572, 11.213], [6.743, 2.852, 5.644], [3.355, 4.049, 6.227], [9.667, 4.316, 15.942], [0.94, 9.397, 7.477], [4.732, 4.597, 5.538], [8.635, 9.6, 5.626], [7.47, 8.312, 9.561], [4.625, 9.513, 22.096], [8.652, 7.8, 20.314], [8.567, 9.411, 18.223], [5.446, 2.17, 19.408], [10.163, 4.18, 17.905], [7.394, 0.767, 23.856], [2.096, 9.512, 21.89], [0.854, 2.514, 23.478], [7.393, 7.769, 23.867], [0.798, 7.516, 19.316], [7.393, 4.262, 23.862], [4.95, 4.268, 23.904], [7.345, 2.728, 19.763], [4.95, 7.762, 23.907], [4.629, 2.516, 22.091], [3.199, 7.837, 20.21], [8.26, 0.778, 20.101], [8.573, 4.293, 20.344], [0.629, 2.376, 18.047], [9.071, 6.118, 18.264], [6.099, 2.514, 23.485], [9.872, 9.513, 22.099], [4.579, 3.987, 18.524], [0.538, 7.534, 16.475], [1.871, 2.444, 19.727], [4.952, 0.766, 23.907], [7.345, 6.022, 21.907], [6.097, 9.513, 23.488], [1.915, 10.339, 15.468], [3.843, 5.953, 18.555], [7.975, 8.879, 14.051], [0.848, 6.014, 23.481], [1.848, 9.554, 19.738], [9.74, 0.819, 18.472], [0.778, 4.334, 19.701], [3.511, 7.764, 22.376], [6.093, 6.015, 23.488], [3.26, 4.105, 20.214], [6.182, 7.502, 19.745], [8.758, 7.766, 22.389], [6.321, 4.577, 19.298], [7.343, 9.515, 21.903], [7.644, 6.054, 19.795], [4.628, 6.016, 22.088], [10.206, 4.268, 23.909], [9.926, 9.437, 14.236], [2.147, 7.767, 23.854], [8.65, 2.699, 18.259], [9.874, 6.017, 22.095], [2.073, 5.912, 19.642], [7.343, 9.306, 19.804], [1.444, 5.398, 17.478], [3.514, 4.265, 22.373], [0.504, 9.662, 18.167], [3.279, 2.281, 18.162], [2.1, 2.516, 21.89], [10.186, 1.831, 13.843], [2.147, 4.261, 23.847], [4.534, 7.908, 18.541], [3.516, 0.764, 22.373], [8.762, 4.266, 22.388], [10.207, 0.765, 23.907], [9.876, 2.518, 22.095], [0.852, 9.512, 23.48], [3.206, 0.743, 20.201], [8.764, 0.765, 22.385], [2.147, 0.762, 23.844], [6.939, 5.242, 15.737], [4.985, 4.233, 15.03], [2.098, 6.02, 21.894], [10.205, 7.762, 23.911], [7.349, 2.52, 21.901], [1.795, 8.433, 12.311], [4.74, 2.253, 14.606], [5.371, 3.469, 16.824], [0.176, 0.373, 14.99], [3.157, 7.802, 16.659], [8.288, 8.523, 12.142], [8.272, 4.264, 14.955], [4.517, 10.437, 16.252], [7.403, 2.735, 15.031], [4.519, 0.745, 18.279], [5.872, 7.438, 17.15], [3.32, 9.295, 15.652], [8.485, 7.855, 15.966], [2.135, 6.373, 16.082], [9.633, 0.731, 16.406], [3.6, 10.223, 11.733], [9.983, 7.932, 17.856], [6.286, 1.039, 17.338], [5.695, 1.19, 11.713], [3.25, 9.674, 18.274], [6.516, 7.562, 14.307], [3.446, 5.194, 15.673], [6.133, 1.378, 15.488], [5.507, 9.827, 19.192], [2.787, 4.346, 10.929], [6.945, 7.018, 15.901]]}, "structure_after_r2SCAN": {"cell_angstrom": [10.5, 10.5, 29.0], "elements": "O O O O Si O O Si Si Si O O Si O O O O Si Si O O O O O Si Si O Si O O O O O Si Si Si O Si Si Si Si O O O O O O Si O O O O O O O O O O Si Si Si O O Si O O Si O O O Si O O O O O Hf O O Hf O O O O Hf O O O O O O O Hf O Hf O Hf O O Hf O O Hf Hf Hf Hf O Hf Hf O O Hf O O Hf O O O O O O Hf Hf O Hf O O O O O Hf Hf Hf O O Hf O Hf O O Hf O O O O O O Nb O O Ge O O Nb O Ge O Ge O O Nb O O O O O Nb O O Ge", "tags": "10110100000110001001000101100101011111111000110110010101111011101001000121111222212212211111221112221112111221121212212121112112121222221221122211111111111111111111111111", "positions_angstrom": [[2.539, 6.783, 9.964], [8.428, 9.501, 7.235], [1.211, 2.706, 9.433], [0.446, 5.196, 10.23], [6.46, 1.243, 5.758], [7.043, 6.316, 11.345], [7.334, 5.438, 5.476], [0.918, 10.482, 6.273], [5.293, 10.36, 8.003], [8.407, 6.592, 5.934], [3.147, 2.494, 5.842], [8.358, 4.775, 13.165], [7.185, 7.937, 11.093], [2.041, 4.934, 5.812], [6.105, 4.55, 7.725], [6.341, 0.931, 7.351], [5.065, 10.354, 9.566], [0.314, 2.493, 8.085], [7.405, 8.448, 7.93], [0.706, 0.545, 19.857], [0.814, 1.424, 6.995], [8.409, 8.034, 5.103], [5.873, 8.886, 7.542], [4.803, 5.381, 9.848], [0.693, 5.272, 6.68], [5.126, 10.254, 11.169], [1.211, 0.488, 12.339], [3.574, 0.929, 5.887], [9.287, 2.164, 8.478], [5.222, 2.761, 9.553], [3.861, 0.274, 7.362], [1.706, 9.872, 9.992], [2.281, 0.068, 5.375], [0.489, 9.347, 9.053], [2.774, 7.452, 13.186], [0.178, 1.762, 12.269], [5.708, 4.67, 13.072], [1.029, 6.514, 9.456], [8.977, 1.158, 9.717], [7.022, 4.899, 12.172], [2.095, 9.844, 11.558], [7.872, 6.982, 7.426], [10.147, 10.115, 5.324], [5.003, 0.852, 5.089], [5.88, 8.863, 11.531], [0.128, 7.846, 9.552], [0.218, 3.897, 7.344], [6.361, 2.252, 10.611], [6.994, -0.13, 14.384], [9.927, 5.966, 5.908], [1.153, 6.205, 7.907], [1.809, 6.6, 14.175], [7.592, 0.254, 5.098], [3.696, 6.504, 12.212], [3.555, 4.084, 7.852], [7.394, 1.251, 9.849], [3.732, 8.442, 14.071], [7.092, 3.58, 11.18], [1.305, 3.856, 10.601], [6.264, 4.364, 6.094], [3.524, 5.778, 10.77], [9.702, 10.262, 9.382], [0.848, 3.187, 11.988], [4.898, 4.13, 8.766], [9.521, 1.564, 11.188], [6.743, 2.852, 5.644], [3.355, 4.049, 6.227], [9.692, 4.127, 15.769], [0.94, 9.397, 7.477], [4.732, 4.597, 5.538], [8.635, 9.6, 5.626], [7.482, 8.326, 9.544], [4.694, 9.258, 21.894], [8.723, 7.558, 20.106], [8.603, 9.191, 18.029], [5.51, 1.958, 19.248], [10.233, 3.925, 17.71], [7.463, 0.511, 23.653], [2.165, 9.256, 21.687], [0.923, 2.258, 23.276], [7.463, 7.514, 23.665], [0.876, 7.272, 19.138], [7.463, 4.007, 23.66], [5.02, 4.012, 23.702], [7.423, 2.476, 19.563], [5.02, 7.506, 23.704], [4.699, 2.26, 21.888], [3.275, 7.596, 20.014], [8.335, 0.529, 19.912], [8.66, 4.029, 20.146], [0.705, 2.128, 17.846], [9.156, 5.851, 18.092], [6.168, 2.259, 23.282], [9.942, 9.258, 21.896], [4.665, 3.749, 18.344], [0.534, 7.292, 16.306], [1.945, 2.199, 19.525], [5.021, 0.511, 23.704], [7.414, 5.767, 21.704], [6.167, 9.258, 23.285], [1.946, 10.203, 15.409], [3.922, 5.702, 18.365], [8.072, 8.771, 13.956], [0.918, 5.759, 23.278], [1.906, 9.288, 19.539], [9.81, 0.578, 18.296], [0.856, 4.08, 19.504], [3.58, 7.508, 22.173], [6.163, 5.759, 23.285], [3.331, 3.857, 20.018], [6.29, 7.234, 19.432], [8.827, 7.51, 22.187], [6.432, 4.327, 19.057], [7.413, 9.26, 21.7], [7.739, 5.789, 19.599], [4.697, 5.76, 21.885], [10.275, 4.012, 23.707], [10.039, 9.284, 14.096], [2.216, 7.512, 23.651], [8.726, 2.451, 18.066], [9.943, 5.762, 21.892], [2.135, 5.665, 19.427], [7.399, 9.057, 19.603], [1.5, 5.158, 17.284], [3.583, 4.01, 22.17], [0.543, 9.401, 18.002], [3.353, 2.046, 17.972], [2.17, 2.261, 21.687], [10.167, 1.772, 13.802], [2.216, 4.005, 23.644], [4.583, 7.662, 18.33], [3.585, 0.509, 22.171], [8.831, 4.011, 22.185], [10.276, 0.51, 23.705], [9.946, 2.262, 21.893], [0.922, 9.256, 23.277], [3.294, 0.488, 20.0], [8.833, 0.51, 22.182], [2.216, 0.506, 23.641], [6.955, 5.072, 15.577], [4.984, 4.039, 14.818], [2.167, 5.765, 21.692], [10.274, 7.507, 23.709], [7.418, 2.264, 21.698], [1.827, 8.412, 12.258], [4.74, 2.058, 14.436], [5.397, 3.281, 16.612], [0.24, 0.248, 14.843], [3.117, 7.574, 16.542], [8.36, 8.488, 12.048], [8.293, 4.11, 14.786], [4.557, 10.284, 16.136], [7.4, 2.6, 14.818], [4.591, 0.516, 18.119], [5.801, 7.33, 16.819], [3.317, 9.13, 15.628], [8.51, 7.659, 15.854], [2.138, 6.161, 15.883], [9.654, 0.5, 16.245], [3.634, 10.221, 11.752], [9.994, 7.696, 17.68], [6.348, 0.87, 17.185], [5.728, 1.193, 11.684], [3.286, 9.443, 18.052], [6.645, 7.404, 14.063], [3.443, 5.009, 15.421], [6.158, 1.239, 15.336], [5.557, 9.579, 19.019], [2.813, 4.32, 10.903], [6.963, 6.845, 15.673]]}, "run_times": ["melt and quench of 2 cells with the learned potential PET-MAD, 64 runs (170 atoms): 2,487 to 5,472 s each on 4 vCPUs (AMD EPYC, Intel Xeon).", "r²SCAN relaxation, 128 runs (170 atoms): 121 to 1,749 s each on 16 vCPUs (AMD EPYC, Intel Xeon).", "HSE06 single point, 4 runs (170 atoms): 461 to 986 s each on 16 vCPUs (AMD EPYC, Intel Xeon)."]}